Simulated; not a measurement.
{"material": "NaNb₀.₅Sb₀.₅O₃/NaTa₀.₅Sb₀.₅O₃ on NaTa₀.₅Sb₀.₅O₃(001)", "family": "junctions of perovskite oxides", "design": {"substrate": "NaTa0.5Sb0.5O3", "face": "001", "first": "NaNb0.5Sb0.5O3", "second": "NaTa0.5Sb0.5O3"}, "junction": "NaNb₀.₅Sb₀.₅O₃/NaTa₀.₅Sb₀.₅O₃ on NaTa₀.₅Sb₀.₅O₃(001)", "structure": "perovskite", "substrate": "NaTa₀.₅Sb₀.₅O₃", "face": "(001)", "method": {"program": "dft", "version": "0.2.0 for most permittivities and relaxations of superlattices", "settings": "PAW at 520 eV. Each layer is relaxed in r²SCAN as a strained bulk crystal. Its band edges are those of a dielectric-dependent hybrid, which is PBE0 with its share of exact exchange set once to the inverse of the layer's electronic permittivity in r²SCAN. r²SCAN adds the shifts from a finer k-mesh and from spin–orbit coupling. The potentials at the atoms of an r²SCAN superlattice line up the two layers, whose middles are held while the interfaces relax, and the barriers are the mean of its two interfaces'."}, "check_against_measurements": {"summary": "The barrier for holes was compared with five measured junctions (Schafranek et al., 2011; Treske et al., 2015; Baniecki et al., 2017; Kim et al., 2019; Hoffmann et al., 2026), which are too few for a verdict. Two of the five are photoemission values that their authors think 0.3 and 0.4 eV too small, and two more junctions were left out since laboratories disagree. Its mean error was 0.58 eV in a value, more than the measured values' mean size of 0.34 eV, and 0.43 eV in a change between two junctions, which beats predicting no change (0.73 eV) only through one of the five. Two barriers calculated as 1.1 eV were measured as 0.16 and 0.30 eV, and one calculated as −0.54 eV as 0.15 eV. HSE06, which hadn't been chosen beforehand, did better on the same five, with 0.37 eV in a value and 0.16 eV in a change. The barrier for electrons did worse than predicting no change, with a mean error of 1.2 eV on six junctions, whose values were derived from valence offsets and gaps, or from tunnelling fits that their authors call underestimates (Kim et al., 2017 and 2019; Cho et al., 2021). Alloys and the gaps are unchecked.", "properties": {"barrier for holes": {"bar": "missed, with too few cases, an error in a change of 0.43 eV, against a bar of 0.35 and 0.73 for predicting no change, and an error in a value of 0.58 eV, against a bar of 0.17", "least_change_taken_as_resolved": "0.75 eV"}}, "failed": {"barrier for electrons": "an error in a change of 0.83 eV, against a bar of 0.13 and 0.27 for predicting no change"}}, "warnings": "An alloy is one small ordered cell, the interfaces are undoped, and the atoms don't vibrate. Whether a layer could be grown, or would relax its strain, separate or take another structure, is untested. Each bulk layer keeps a centre of inversion, so a ferroelectric is calculated unpolarised. The superlattice's free planes can polarise. In five junctions with a titanate, barring their moves in the plane changed the r²SCAN line-up by up to 0.05 eV. Relaxed in the DFT code's r²SCAN, eleven alloys' lattice constants lay from 0.1% below to 0.8% above the interpolated ones, so an alloy's strains can be out by that much. Two B cations in equal amounts are in rock-salt order, whose gap may be far from a random alloy's. The layers share an AO plane at one interface and a BO₂ plane at the other, and the barriers are the mean of the two. Those planes leave no charge even where the cations' valences differ, so any electron gas is left out.", "definitions": "The barrier for electrons is the second layer's conduction edge less the first's, and that for holes is the first's valence edge less the second's. Of the four methods, the last is the result, and the only one that the check against measurements speaks of. The substrate only sets the lattice in the plane. Strain is positive under tension, against a lattice that in an alloy is interpolated linearly between calculated ones.", "barriers_from_the_first_layer_into_the_second_eV": {"r²SCAN": {"electrons": 0.394, "holes": 0.019}, "HSE06": {"electrons": 0.44, "holes": 0.018}, "dielectric-dependent hybrid": {"electrons": 0.498, "holes": 0.136}, "that hybrid with spin–orbit coupling": {"electrons": 0.473, "holes": 0.139}}, "calculated_alignment": "straddling (type I)", "layers": [{"material": "NaNb₀.₅Sb₀.₅O₃", "is_an_ordered_model_of_an_alloy": true, "strains_along_the_cell_vectors_in_the_plane_percent": [-0.02, -0.02], "principal_strains_in_the_plane_percent": [-0.02, -0.02], "strain_along_the_growth_percent": 0.3, "mean_bonds_A": {"Nb–O": 1.978, "Sb–O": 1.973}, "mean_B_O_B_angles_degrees": {"in the plane": 155.3, "across the plane": 156.7}, "electronic_permittivity_r2scan": 4.34, "share_of_exact_exchange": 0.23, "orbitals_of_the_edges_r2scan": {"valence": {"O 2p": 0.999}, "conduction": {"O 2s": 0.13, "O 2p": 0.164, "Nb 4d": 0.458, "Sb 5s": 0.242}}, "gap_eV": {"r²SCAN": 3.312, "HSE06": 4.331, "dielectric-dependent hybrid": 4.901, "that hybrid with spin–orbit coupling": 4.894}, "structure_before_relaxing_A": {"symbols": ["O", "O", "O", "O", "O", "O", "O", "O", "O", "O", "O", "O", "Nb", "Sb", "Sb", "Nb", "Na", "Na", "Na", "Na"], "cell": [[5.458, 0.0, 0.0], [0.0, 5.458, 0.0], [0.0, 0.0, 7.720849]], "positions": [[1.22805, 1.50095, -0.193026], [3.95705, 1.22805, 0.193026], [1.50095, 4.22995, -0.193026], [4.22995, 3.95705, 0.193026], [0.272893, 0.0, 1.930212], [2.456107, 2.729, 1.930212], [1.22805, 1.50095, 4.05345], [3.95705, 1.22805, 3.667398], [1.50095, 4.22995, 4.05345], [4.22995, 3.95705, 3.667398], [-0.272893, 0.0, 5.790636], [3.001893, 2.729, 5.790636], [0.0, 0.0, 0.0], [2.729, 2.729, 0.0], [0.0, 0.0, 3.860424], [2.729, 2.729, 3.860424], [2.729, 0.0, 1.930212], [0.0, 2.729, 1.930212], [2.729, 0.0, 5.790636], [0.0, 2.729, 5.790636]]}, "structure_after_relaxing_A": {"symbols": ["O", "O", "O", "O", "O", "O", "O", "O", "O", "O", "O", "O", "Nb", "Sb", "Sb", "Nb", "Na", "Na", "Na", "Na"], "cell": [[5.458, 0.0, 0.0], [0.0, 5.458, 0.0], [-6.3e-05, 0.0, 7.743078]], "positions": [[1.144506, 1.584829, 7.456701], [3.867513, 1.145676, 0.280126], [1.590424, 4.312324, 7.462953], [4.313431, 3.873171, 0.286377], [0.390866, 0.081914, 1.938657], [2.338103, 2.810914, 1.932882], [1.138481, 1.583324, 4.151665], [3.873537, 1.144171, 3.585162], [1.5844, 4.313829, 4.157916], [4.319455, 3.874676, 3.591413], [5.067071, -0.081914, 5.804422], [3.119834, 2.647086, 5.810196], [0.0, 0.0, -0.0], [2.729, 2.729, -0.0], [-3.2e-05, 0.0, 3.871539], [2.728968, 2.729, 3.871539], [2.749909, -0.148557, 1.932994], [-0.02094, 2.580443, 1.938546], [2.708028, 0.148557, 5.810085], [0.020877, 2.877557, 5.804533]]}}, {"material": "NaTa₀.₅Sb₀.₅O₃", "is_an_ordered_model_of_an_alloy": true, "strains_along_the_cell_vectors_in_the_plane_percent": [0.0, 0.0], "principal_strains_in_the_plane_percent": [0.0, 0.0], "strain_along_the_growth_percent": 0.21, "mean_bonds_A": {"Ta–O": 1.977, "Sb–O": 1.972}, "mean_B_O_B_angles_degrees": {"in the plane": 155.5, "across the plane": 156.6}, "electronic_permittivity_r2scan": 4.04, "share_of_exact_exchange": 0.248, "orbitals_of_the_edges_r2scan": {"valence": {"O 2p": 0.999}, "conduction": {"O 2s": 0.143, "O 2p": 0.165, "Ta 6s": 0.007, "Ta 5d": 0.384, "Sb 5s": 0.301}}, "gap_eV": {"r²SCAN": 3.725, "HSE06": 4.79, "dielectric-dependent hybrid": 5.535, "that hybrid with spin–orbit coupling": 5.507}, "structure_before_relaxing_A": {"symbols": ["O", "O", "O", "O", "O", "O", "O", "O", "O", "O", "O", "O", "Ta", "Sb", "Sb", "Ta", "Na", "Na", "Na", "Na"], "cell": [[5.458, 0.0, 0.0], [0.0, 5.458, 0.0], [0.0, 0.0, 7.719]], "positions": [[1.22805, 1.50095, -0.192969], [3.95705, 1.22805, 0.192969], [1.50095, 4.22995, -0.192969], [4.22995, 3.95705, 0.192969], [0.272908, 0.0, 1.92975], [2.456092, 2.729, 1.92975], [1.22805, 1.50095, 4.052469], [3.95705, 1.22805, 3.666531], [1.50095, 4.22995, 4.052469], [4.22995, 3.95705, 3.666531], [-0.272908, 0.0, 5.78925], [3.001908, 2.729, 5.78925], [0.0, 0.0, 0.0], [2.729, 2.729, 0.0], [0.0, 0.0, 3.8595], [2.729, 2.729, 3.8595], [2.729, 0.0, 1.92975], [0.0, 2.729, 1.92975], [2.729, 0.0, 5.78925], [0.0, 2.729, 5.78925]]}, "structure_after_relaxing_A": {"symbols": ["O", "O", "O", "O", "O", "O", "O", "O", "O", "O", "O", "O", "Ta", "Sb", "Sb", "Ta", "Na", "Na", "Na", "Na"], "cell": [[5.458, 0.0, 0.0], [0.0, 5.458, 0.0], [-0.000656, 0.0, 7.734898]], "positions": [[1.146864, 1.581756, 7.448456], [3.871371, 1.148777, 0.280164], [1.585973, 4.309223, 7.454733], [4.31048, 3.876244, 0.286442], [0.391386, 0.080818, 1.936235], [2.337286, 2.809818, 1.931214], [1.142043, 1.580223, 4.147613], [3.876192, 1.147244, 3.581007], [1.581153, 4.310756, 4.153891], [4.315301, 3.877777, 3.587285], [5.065959, -0.080818, 5.798663], [3.120058, 2.648182, 5.803684], [-0.0, 0.0, 0.0], [2.729, 2.729, 0.0], [-0.000328, 0.0, 3.867449], [2.728672, 2.729, 3.867449], [2.750454, -0.145659, 1.930967], [-0.021781, 2.583341, 1.936482], [2.706891, 0.145659, 5.803931], [0.021126, 2.874659, 5.798416]]}}], "superlattice": {"thicknesses_A": {"NaNb₀.₅Sb₀.₅O₃": 21.3, "NaTa₀.₅Sb₀.₅O₃": 25.1}, "atoms_held": [1, 3, 6, 8, 11, 14, 17, 20, 23, 26, 29, 31, 34, 36, 39, 42, 45, 48, 51, 53, 56, 59, 63, 66, 70, 73, 76, 79, 82, 85, 89, 92, 95, 98, 102, 105, 108, 111, 115, 118], "structure_before_relaxing_A": {"symbols": ["O", "O", "O", "O", "O", "O", "O", "O", "O", "O", "O", "O", "O", "O", "O", "O", "O", "O", "O", "O", "O", "O", "O", "O", "O", "O", "O", "O", "O", "O", "O", "O", "O", "Nb", "Nb", "Nb", "Sb", "Sb", "Sb", "Sb", "Sb", "Nb", "Nb", "Nb", "Na", "Na", "Na", "Na", "Na", "Na", "Na", "Na", "Na", "Na", "Na", "O", "O", "O", "O", "O", "O", "O", "O", "O", "O", "O", "O", "O", "O", "O", "O", "O", "O", "O", "O", "O", "O", "O", "O", "O", "O", "O", "O", "O", "O", "O", "O", "O", "O", "O", "O", "O", "O", "O", "Ta", "Ta", "Ta", "Sb", "Sb", "Sb", "Sb", "Sb", "Sb", "Sb", "Ta", "Ta", "Ta", "Na", "Na", "Na", "Na", "Na", "Na", "Na", "Na", "Na", "Na", "Na", "Na", "Na"], "cell": [[5.458, 0.0, 0.0], [0.0, 5.458, 0.0], [-0.002305, 0.0, 46.431883]], "positions": [[1.142264, 1.584829, 46.145506], [1.144506, 1.584829, 7.456701], [1.144443, 1.584829, 15.199779], [3.86745, 1.145676, 8.023204], [3.867387, 1.145676, 15.766282], [1.588182, 4.312324, 46.151758], [1.590424, 4.312324, 7.462953], [1.590361, 4.312324, 15.206031], [4.313368, 3.873171, 8.029455], [4.313305, 3.873171, 15.772533], [0.390866, 0.081914, 1.938657], [0.390803, 0.081914, 9.681735], [0.39074, 0.081914, 17.424813], [2.338103, 2.810914, 1.932882], [2.33804, 2.810914, 9.67596], [2.337977, 2.810914, 17.419038], [1.138481, 1.583324, 4.151665], [1.138418, 1.583324, 11.894743], [1.138355, 1.583324, 19.637821], [3.873537, 1.144171, 3.585162], [3.873474, 1.144171, 11.32824], [3.873411, 1.144171, 19.071318], [1.5844, 4.313829, 4.157916], [1.584337, 4.313829, 11.900994], [1.584274, 4.313829, 19.644072], [4.319455, 3.874676, 3.591413], [4.319392, 3.874676, 11.334491], [4.319329, 3.874676, 19.077569], [5.067071, 5.376086, 5.804422], [5.067008, 5.376086, 13.5475], [3.119834, 2.647086, 5.810196], [3.119771, 2.647086, 13.553274], [3.119708, 2.647086, 21.296352], [0.0, 0.0, -0.0], [-6.3e-05, 0.0, 7.743078], [-0.000126, 0.0, 15.486156], [2.728937, 2.729, 7.743078], [2.728874, 2.729, 15.486156], [-3.2e-05, 0.0, 3.871539], [-9.5e-05, 0.0, 11.614617], [-0.000158, 0.0, 19.357695], [2.728968, 2.729, 3.871539], [2.728905, 2.729, 11.614617], [2.728842, 2.729, 19.357695], [2.749909, 5.309443, 1.932994], [2.749846, 5.309443, 9.676072], [2.749783, 5.309443, 17.41915], [5.43706, 2.580443, 1.938546], [5.436997, 2.580443, 9.681624], [5.436934, 2.580443, 17.424702], [2.708028, 0.148557, 5.810085], [2.707965, 0.148557, 13.553163], [0.020877, 2.877557, 5.804533], [0.020814, 2.877557, 13.547611], [0.020751, 2.877557, 21.290689], [1.147183, 1.581756, 22.940747], [1.146527, 1.581756, 30.675645], [1.145871, 1.581756, 38.410543], [3.871034, 1.148777, 23.507353], [3.870378, 1.148777, 31.242251], [3.869722, 1.148777, 38.977149], [3.871371, 1.148777, 0.280164], [1.586292, 4.309223, 22.947024], [1.585636, 4.309223, 30.681922], [1.58498, 4.309223, 38.41682], [4.310143, 3.876244, 23.513631], [4.309487, 3.876244, 31.248529], [4.308831, 3.876244, 38.983427], [4.31048, 3.876244, 0.286442], [0.391049, 0.080818, 25.163424], [0.390393, 0.080818, 32.898322], [0.389737, 0.080818, 40.63322], [2.336949, 2.809818, 25.158403], [2.336293, 2.809818, 32.893301], [2.335637, 2.809818, 40.628199], [1.141706, 1.580223, 27.374802], [1.14105, 1.580223, 35.1097], [1.140394, 1.580223, 42.844598], [3.875855, 1.147244, 26.808196], [3.875199, 1.147244, 34.543094], [3.874543, 1.147244, 42.277992], [1.580816, 4.310756, 27.38108], [1.58016, 4.310756, 35.115978], [1.579504, 4.310756, 42.850876], [4.314964, 3.877777, 26.814474], [4.314308, 3.877777, 34.549372], [4.313652, 3.877777, 42.28427], [5.066278, 5.377182, 21.290954], [5.065622, 5.377182, 29.025852], [5.064966, 5.377182, 36.76075], [5.06431, 5.377182, 44.495648], [3.119721, 2.648182, 29.030873], [3.119065, 2.648182, 36.765771], [3.118409, 2.648182, 44.500669], [-0.000337, 0.0, 23.227189], [-0.000993, 0.0, 30.962087], [-0.001649, 0.0, 38.696985], [2.728663, 2.729, 23.227189], [2.728007, 2.729, 30.962087], [2.727351, 2.729, 38.696985], [2.729, 2.729, 0.0], [-0.000665, 0.0, 27.094638], [-0.001321, 0.0, 34.829536], [-0.001977, 0.0, 42.564434], [2.728335, 2.729, 27.094638], [2.727679, 2.729, 34.829536], [2.727023, 2.729, 42.564434], [2.750117, 5.312341, 25.158156], [2.749461, 5.312341, 32.893054], [2.748805, 5.312341, 40.627952], [5.435882, 2.583341, 25.163671], [5.435226, 2.583341, 32.898569], [5.43457, 2.583341, 40.633467], [2.70721, 0.145659, 21.296222], [2.706554, 0.145659, 29.03112], [2.705898, 0.145659, 36.766018], [2.705242, 0.145659, 44.500916], [0.020789, 2.874659, 29.025605], [0.020133, 2.874659, 36.760503], [0.019477, 2.874659, 44.495401]]}, "structure_after_relaxing_A": {"symbols": ["O", "O", "O", "O", "O", "O", "O", "O", "O", "O", "O", "O", "O", "O", "O", "O", "O", "O", "O", "O", "O", "O", "O", "O", "O", "O", "O", "O", "O", "O", "O", "O", "O", "Nb", "Nb", "Nb", "Sb", "Sb", "Sb", "Sb", "Sb", "Nb", "Nb", "Nb", "Na", "Na", "Na", "Na", "Na", "Na", "Na", "Na", "Na", "Na", "Na", "O", "O", "O", "O", "O", "O", "O", "O", "O", "O", "O", "O", "O", "O", "O", "O", "O", "O", "O", "O", "O", "O", "O", "O", "O", "O", "O", "O", "O", "O", "O", "O", "O", "O", "O", "O", "O", "O", "O", "Ta", "Ta", "Ta", "Sb", "Sb", "Sb", "Sb", "Sb", "Sb", "Sb", "Ta", "Ta", "Ta", "Na", "Na", "Na", "Na", "Na", "Na", "Na", "Na", "Na", "Na", "Na", "Na", "Na"], "cell": [[5.458, 0.0, 0.0], [0.0, 5.458, 0.0], [-0.002305, 0.0, 46.431883]], "positions": [[1.143406, 1.584962, 46.14612], [1.144506, 1.584829, 7.456701], [1.144259, 1.585121, 15.199737], [3.86745, 1.145676, 8.023204], [3.867296, 1.145819, 15.766318], [1.587388, 4.312276, 46.152454], [1.590424, 4.312324, 7.462953], [1.590472, 4.312657, 15.206009], [4.313368, 3.873171, 8.029455], [4.313472, 3.873315, 15.772604], [0.391191, 0.082121, 1.939774], [0.390803, 0.081914, 9.681735], [0.390526, 0.082218, 17.424858], [2.337848, 2.811223, 1.933384], [2.33804, 2.810914, 9.67596], [2.338093, 2.811286, 17.418796], [1.138356, 1.583399, 4.152284], [1.138418, 1.583324, 11.894743], [1.138857, 1.582744, 19.637112], [3.873346, 1.144036, 3.585353], [3.873474, 1.144171, 11.32824], [3.873817, 1.144251, 19.071738], [1.584578, 4.313808, 4.158596], [1.584337, 4.313829, 11.900994], [1.583844, 4.31348, 19.643738], [4.319529, 3.874527, 3.591613], [4.319392, 3.874676, 11.334491], [4.319394, 3.875195, 19.07807], [5.066869, 5.375833, 5.804782], [5.067008, 5.376086, 13.5475], [3.119987, 2.646822, 5.810298], [3.119771, 2.647086, 13.553274], [3.118944, 2.648304, 21.295806], [-0.000289, 0.000637, 0.001373], [-6.3e-05, 0.0, 7.743078], [-0.000142, 0.000212, 15.4861], [2.728937, 2.729, 7.743078], [2.728889, 2.729224, 15.486048], [-1.7e-05, -5.7e-05, 3.872018], [-9.5e-05, 0.0, 11.614617], [-0.000214, 6.1e-05, 19.35841], [2.72892, 2.728937, 3.871848], [2.728905, 2.729, 11.614617], [2.728854, 2.728944, 19.357136], [2.749988, 5.309296, 1.933659], [2.749846, 5.309443, 9.676072], [2.749677, 5.309955, 17.418993], [5.436983, 2.580308, 1.939101], [5.436997, 2.580443, 9.681624], [5.43698, 2.580881, 17.424559], [2.708049, 0.148496, 5.810343], [2.707965, 0.148557, 13.553163], [0.020844, 2.877472, 5.804777], [0.020814, 2.877557, 13.547611], [0.020621, 2.875858, 21.287975], [1.146507, 1.582568, 22.940175], [1.146527, 1.581756, 30.675645], [1.145828, 1.582147, 38.410441], [3.870934, 1.14832, 23.508044], [3.870378, 1.148777, 31.242251], [3.869572, 1.149041, 38.97726], [3.868576, 1.148181, 0.280713], [1.587119, 4.31014, 22.946059], [1.585636, 4.309223, 30.681922], [1.58503, 4.309481, 38.41661], [4.310913, 3.876143, 23.514197], [4.309487, 3.876244, 31.248529], [4.308894, 3.87645, 38.983473], [4.312112, 3.875015, 0.28674], [0.391364, 0.081239, 25.162857], [0.390393, 0.080818, 32.898322], [0.3902, 0.081742, 40.632675], [2.336731, 2.810294, 25.158631], [2.336293, 2.809818, 32.893301], [2.335221, 2.810756, 40.628386], [1.141641, 1.5802, 27.374881], [1.14105, 1.580223, 35.1097], [1.139577, 1.581601, 42.845308], [3.875775, 1.147004, 26.808031], [3.875199, 1.147244, 34.543094], [3.873829, 1.147589, 42.27678], [1.581021, 4.31088, 27.381121], [1.58016, 4.310756, 35.115978], [1.58018, 4.312025, 42.851485], [4.315241, 3.877612, 26.814228], [4.314308, 3.877777, 34.549372], [4.313799, 3.877798, 42.283241], [5.065398, 5.375536, 21.290464], [5.065726, 5.376796, 29.0258], [5.064966, 5.377182, 36.76075], [5.065437, 5.37796, 44.49484], [3.11984, 2.647784, 29.030844], [3.119065, 2.648182, 36.765771], [3.119886, 2.647477, 44.500004], [-0.00027, 0.000269, 23.226486], [-0.000993, 0.0, 30.962087], [-0.001685, 0.000309, 38.696797], [2.728666, 2.729133, 23.227931], [2.728007, 2.729, 30.962087], [2.72733, 2.729309, 38.697027], [2.728903, 2.729657, 0.000151], [-0.000555, -6.1e-05, 27.094309], [-0.001321, 0.0, 34.829536], [-0.001907, 0.000677, 42.563001], [2.728421, 2.728953, 27.094566], [2.727679, 2.729, 34.829536], [2.726938, 2.729546, 42.564449], [2.749949, 5.312301, 25.157826], [2.749461, 5.312341, 32.893054], [2.748539, 5.312608, 40.627753], [5.436172, 2.583219, 25.163504], [5.435226, 2.583341, 32.898569], [5.43477, 2.583688, 40.63339], [2.707414, 0.147373, 21.293583], [2.706924, 0.145455, 29.031163], [2.705898, 0.145659, 36.766018], [2.705835, 0.145948, 44.503606], [0.020577, 2.874464, 29.025479], [0.020133, 2.874659, 36.760503], [0.019548, 2.876485, 44.49816]]}}, "run_times": ["r²SCAN relaxation of a strained layer in the DFT code, 4 runs (20 atoms): 31 to 48 s each on 16 vCPUs (AMD EPYC, Intel Xeon).", "r²SCAN bands and permittivity of a strained layer in the DFT code, 2 runs (20 atoms): 100 to 102 s each on 16 vCPUs (Intel Xeon).", "r²SCAN, HSE06, dielectric-dependent hybrid and spin–orbit levels of a strained layer in the DFT code, 2 runs (20 atoms): 158 to 173 s each on 16 vCPUs (Intel Xeon).", "r²SCAN relaxation of the superlattice (120 atoms): 193 s on 16 vCPUs (Intel Xeon)."]}